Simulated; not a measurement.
{"formula": "LaPd2Ga", "space_group": "Pnma", "property": "orbital make-up of the electronic states", "method": {"name": "r²SCAN, with Löwdin's projections of the states", "program": "our DFT code", "known_error": "In our tests on 61 crystals, our DFT code and VASP agreed within 0.05 eV on a centre and 1 point on a share nine times in ten, but another choice of orbitals often changes a share by 10 to 60% of itself, and typically moves a centre by 0.1 eV, or by 0.3 for an early metal's d and 0.7 for a metal's p."}, "notes": ["Our DFT code projects the states on free atoms' orbitals, made orthogonal by Löwdin's method, and our own script averages over energy, so counts and shares are approximate.", "A shell's centre is the mean energy of the middle 80% of its filled states, over all its element's atoms, and its marks are the means around their 10% and 90% points. Its count includes its share of the bonds, so a formally empty shell has one too.", "Energies are from the Fermi level, and states are counted down to −12 eV, or −17 for La 5d, Ga 4s and Ga 4p. A shell may have gaps between its marks, so its centre is a mean and needn't be a level. Weight in a distant band can pull a mark far out, and the centre too.", "Densities of states are of both spins, and are converged to about 5%, except beside narrow peaks and in dips. Those at the Fermi level are averaged over about 0.1 eV, so beside a steep edge they take in its tail.", "The rest of the states lies in shells that aren't named, such as most elements' outer s, or in no orbital, as between the atoms. Most metals' empty p shells aren't projected on, so their neighbours' counts and shares take in part of that weight.", "The d shell of La is wide enough to take in part of the neighbours' states, so its weight in the filled states and at the Fermi level can be too high.", "The f shell of La is empty in the free atom, so its count is mixed in from other states, and its weight in the filled states and at the Fermi level depends much on the projection."], "structure": {"cell": {"a": 7.686, "b": 7.039, "c": 5.871}, "sites": [["La", "4c", 0.0353, 0.25, 0.1542], ["Pd", "8d", 0.1742, 0.053, 0.5882], ["Ga", "4c", 0.3775, 0.25, 0.8452]], "relaxed_in": "r²SCAN", "starting_structure": "a calculated one from the Materials Project"}, "values": {"filled_shells": {"La 5d": {"electrons_per_atom": 2.0, "centre_eV": -2.56, "lower_mark_eV": -5.8, "upper_mark_eV": -0.4}, "La 4f": {"electrons_per_atom": 0.2, "centre_eV": -2.16, "lower_mark_eV": -4.2, "upper_mark_eV": -0.3}, "Pd 4d": {"electrons_per_atom": 9.2, "centre_eV": -3.23, "lower_mark_eV": -4.4, "upper_mark_eV": -2.1}, "Ga 4s": {"electrons_per_atom": 1.2, "centre_eV": -6.71, "lower_mark_eV": -7.9, "upper_mark_eV": -1.9}, "Ga 4p": {"electrons_per_atom": 2.2, "centre_eV": -2.64, "lower_mark_eV": -4.8, "upper_mark_eV": -0.4}}, "states_at_the_fermi_level_per_eV_per_atom": 0.46, "mean_states_per_eV_per_atom_in_ranges_from_the_fermi_level": {"−1.5 to 0 eV": 0.45, "−0.3 to 0 eV": 0.47, "0 to 0.3 eV": 0.49, "0 to 1.5 eV": 0.52}, "shares_at_the_fermi_level_percent": {"Ga 4p": 34, "La 5d": 29, "Pd 4d": 18, "La 4f": 4, "Ga 4s": 3, "the rest": 13}, "states_at_the_fermi_level_per_eV_per_atom_of_its_element": {"La 5d": 0.53, "La 4f": 0.073, "Pd 4d": 0.17, "Ga 4s": 0.05, "Ga 4p": 0.62}}, "ground_state": {"method": "r²SCAN", "program": "our DFT code", "energy_above_hull_meV_per_atom": 0, "magnetic_order": "none"}, "notes_on_the_results": {"notes": ["Within 1.5 eV of the Fermi level the density of states, per eV and atom and averaged over about 0.1 eV, is highest (0.72) at +1.40 eV. Within 1.5 eV of the Fermi level it is lowest (0.24) at −1.05 eV.", "The remaining notes are on the crystal's structure and ground state.", "An estimate puts this formula's other structure higher. It rests on a stored DFT result in ABINIT's r²SCAN, shifted by a fit to the scale of our DFT code's r²SCAN. Only the shift depends on a structure that a learned potential relaxed."]}, "run_times": {"this_property": ["Our DFT code, r²SCAN single point with density of states (16 atoms, 150 k-points, 990-point k-mesh for the density of states): 51 s on 16 vCPUs (AMD EPYC)."]}}